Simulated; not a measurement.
{"formula": "V5Ru6Zn", "space_group": "Immm", "property": "Mössbauer parameters", "of": {"nucleus": "99Ru"}, "method": {"name": "r²SCAN", "program": "dft", "known_error": "In our tests its isomer shifts missed 11 measured ones by 0.06 mm/s on average, of a range of 1.9."}, "notes": ["The parameters are for atoms at rest. Velocities are for the γ ray of 89.4 keV. The coupling is eQVzz, for the excited level's tabulated quadrupole moment Q of +231 mb (Stone, IAEA, INDC(NDS)-0833, 2021). A site's number counts its element's sites in the structure's order.", "The hyperfine field rests on the calculated magnetic order, leaves out its orbital and dipolar parts, which can be as large, and isn't given as a value. In our tests on two oxides, with parallel spins, it was 0.9 and 2.9 times the measured one.", "The isomer shift is against Ru metal, from the density at the nucleus by a straight line that is fitted to the measured shifts of 11 sites. Four of those are complex ions, which we calculated in salts of our own choice. We haven't compared this nucleus's calculated couplings with measured ones.", "The gradients are those of the magnetic state, whose order, uneven filling of the orbitals or slight distortion can give a site a gradient or an asymmetry that the structure's symmetry forbids.", "The remaining notes are on the crystal's structure and ground state.", "r²SCAN can give a metal moments that are too large, or that the real one lacks, and can choose the wrong order."], "structure": {"cell": {"a": 4.231, "b": 5.969, "c": 12.661}, "sites": [["V", "2a", 0, 0, 0], ["V", "4i", 0, 0, 0.3361], ["V", "4j", 0.5, 0, 0.166], ["Ru", "4h", 0, 0.2532, 0.5], ["Ru", "8l", 0, 0.2488, 0.169], ["Zn", "2d", 0.5, 0, 0.5]], "relaxed_in": "r²SCAN", "starting_structure": "a calculated one from the Alexandria database"}, "values": {"sites": {"Ru1": {"isomer_shift_mm_per_s": -0.06, "quadrupole_coupling_mm_per_s": 0.16, "Vzz_1e21_V_per_m2": 2.13, "asymmetry": 0.06, "Vzz_axis": "along c", "contact_hyperfine_field_T": null}, "Ru2": {"isomer_shift_mm_per_s": 0.01, "quadrupole_coupling_mm_per_s": -0.09, "Vzz_1e21_V_per_m2": -1.16, "asymmetry": 0.44, "Vzz_axis": "along its bonds to V and Zn", "contact_hyperfine_field_T": null}}, "mean_isomer_shift_mm_per_s": -0.01}, "ground_state": {"method": "r²SCAN", "program": "dft", "energy_above_hull_meV_per_atom": 17, "magnetic_order": "ferromagnetic"}, "notes_on_the_results": {"notes": ["At Ru1 the calculation gives a contact hyperfine field of −0.4 T, counted as positive along the crystal's net spin moment.", "At Ru2 the calculation gives a contact hyperfine field of −2.2 T, counted as positive along the crystal's net spin moment.", "By Löwdin's projections, Ru1's d orbitals hold 7.45 electrons, and dxy + dx²−y² − (dxz + dyz)/2 − dz² is +0.08, with z along the axis of Vzz; Ru2's d orbitals hold 7.38 electrons, and dxy + dx²−y² − (dxz + dyz)/2 − dz² is −0.07, with z along the axis of Vzz. These counts move charge from anions to cations, so they compare only between sites with like neighbours, and to about 0.03 electron. A positive imbalance makes Vzz more positive, but uneven p orbitals, which aren't counted, often outweigh it."]}, "run_times": {"this_property": ["r²SCAN single point with electric field gradients, 2 runs (12 atoms, spin-polarised): 39 s (540 k-points) and 68 s (1,125 k-points) on 16 vCPUs (AMD EPYC).", "r²SCAN single point (12 atoms, 576 k-points, spin-polarised): 63 s on 16 vCPUs (Intel Xeon).", "Together these used 45 vCPU-minutes."]}}